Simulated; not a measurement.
{"reaction": "AlMe2(dmae) → AlMe2 + dmae", "what": "Loss of dmae from (2-dimethylaminoethoxo)dimethylaluminium as a radical, in the gas", "ligands": {"Me": "methyl", "dmae": "2-dimethylaminoethoxo"}, "about": "Each species is calculated as one uncharged molecule in vacuum, in its lowest form found, whatever its form in a real solid, liquid or vapour. Molecules are chosen to fill series, and some have never been made.", "series": ["Loss of dmae from MMe2(dmae) as a radical, in the gas", "Loss of X from AlMe2X as a radical, in the gas", "Loss of dmae from Al(dmae)Z2 as a radical, in the gas"], "method": {"program": "Our DFT code, in Gaussian basis sets, with all electrons and scalar relativity (X2C).", "structures": "Shapes, conformers and spins were searched with the learned potential OrbMol-v2. The lowest few of each spin were then relaxed in PBE0-D3(BJ), which also gave the harmonic vibrations. That used x2c-TZVPPall on C and H, and the energies' basis on other atoms.", "energies": "Single points on those structures, each with a search for lower electronic states, in x2c-TZVPPall (quadruple zeta from K on) with added diffuse functions, and with no counterpoise correction. Open shells are unrestricted, and so is a singlet where that lowers it. Each species has the spin that is lowest in ωB97M-V, which is the main method. ωB97M(2) is a double hybrid.", "CCSD(T)": "On restricted Hartree–Fock orbitals, in x2c-TZVPPall, plus MP2's change on going to x2c-QZVPPall with added diffuse functions. Hf to Hg instead have cc-pwCVTZ-PP and cc-pwCVQZ-PP, with core potentials. The valence is correlated, with any shells just under it, and the rest is frozen. It isn't extrapolated to a complete basis.", "ωB97M-V in PySCF": "A repeat in a second code, PySCF, on the same structures, in def2-TZVPPD, which has core potentials beyond Kr and otherwise no relativity.", "thermal_terms": "An ideal gas at 1 bar, of rigid rotors with PBE0-D3(BJ)'s unscaled harmonic vibrations. The entropy of modes under about 100 cm⁻¹ is damped by Grimme's formula. Only one conformer counts, so entropies and free energies of floppy molecules are rough. All the methods share these terms, and the spin–orbit shift.", "charges_and_bond_orders": "Intrinsic charges and spin populations come from our DFT code's own form of intrinsic atomic orbitals, and bond orders are Wiberg–Mayer indices in similar orbitals.", "spin_orbit_coupling": "Only degenerate radicals' first-order lowering is counted, from their PBE0 orbitals, or for a free atom from our DFT code's built-in PBE atom."}, "check_against_measurements": "This reaction counts as unchecked, as the check had too few cases like it. On 36 measured main-group bond enthalpies (nearly all to H, halogens or alkyls, and none of them to Ga or In), ωB97M-V is off by a mean of 10 kJ/mol (3.1%), and passes the marks that were set beforehand.", "check_of_the_search": "Of 139 random reactions that were searched again, with 2.5 times the effort and other random starts, 0 of 263 species and 2 of 32 saddles came out over 4 kJ/mol lower. The largest fall in a barrier was 41 kJ/mol (13%). The reaction enthalpies moved by a mean of 0.1 kJ/mol (0.04%). That leaves out 1 whose repeat hadn't ended.", "products_less_reactants": {"enthalpy_at_298_K_kJ_per_mol": {"ωB97M-V": 581.2, "PBE0-D3(BJ)": 536.9, "r²SCAN-D4": 525.1, "ωB97M(2)": 580.5, "CCSD(T)": 589.4, "ωB97M-V in PySCF": 581.2}, "agreement": "The 6 values agree on its sign. They span 64 kJ/mol, or 11% of ωB97M-V's.", "its_parts_kJ_per_mol": {"ωB97M-V electronic energy": 597.0, "spin–orbit shift": 0.0, "PBE0-D3(BJ) zero-point energy": -20.0, "heating to 298 K": 4.2}, "PBE0-D3(BJ)_entropy_at_298_K_J_per_mol_K": 213, "ωB97M-V_Gibbs_energy_at_1_bar_kJ_per_mol": {"298 K": 518, "500 K": 475, "700 K": 434}, "D3(BJ)_dispersion's_part_of_PBE0's_value_kJ_per_mol": 19.4}, "the_broken_bond_in_PBE0-D3(BJ)": {"ligand": "dmae", "binds": "by 2 of its 2 possible donor atoms", "distances_Å": {"Al–O": 1.76, "Al–N": 2.079}, "sum_of_those_bonds'_orders": 1.02, "ligand's_intrinsic_charge_e": -0.31, "ligand's_Bader_charge_e": -0.84, "electronic_energy_to_part_the_unrelaxed_fragments_kJ_per_mol": 591, "their_relaxation_afterwards_kJ_per_mol": {"the rest": -1, "the ligand": -38}}, "ceilings_on_the_rate": {"method": "A rough ceiling, as no path was searched: the equilibrium constant, times the rate at which the two products would rejoin if every collision of hard spheres 5 Å across did so, and at most kT/h. A barrier to rejoining, a change of spin or the need to line up makes the real rate lower, perhaps by powers of ten. It's the forward rate alone, in the high-pressure limit, so a small molecule at a reactor's pressure can be far slower, and a surface far faster. The rates aren't checked against measurements, and an error of 10 kJ/mol changes one 8-fold at 300 °C. The methods share their entropies, whose error can be tenfold too, and isn't in the spread.", "200 °C": {"log10_of_the_rate_per_s": {"ωB97M-V": -43.3, "PBE0-D3(BJ)": -38.4, "r²SCAN-D4": -37.1, "ωB97M(2)": -43.2, "CCSD(T)": -44.2}, "spread_across_methods_in_powers_of_ten": 7.1, "in_ωB97M-V": {"set_by": "the products' parting", "ΔH_kJ_per_mol": 580, "log10_of_the_prefactor_of_exp(−ΔH/RT)_per_s": 20.8}}, "300 °C": {"log10_of_the_rate_per_s": {"ωB97M-V": -32.1, "PBE0-D3(BJ)": -28.1, "r²SCAN-D4": -27.0, "ωB97M(2)": -32.1, "CCSD(T)": -32.9}, "spread_across_methods_in_powers_of_ten": 5.9, "in_ωB97M-V": {"set_by": "the products' parting", "ΔH_kJ_per_mol": 580, "log10_of_the_prefactor_of_exp(−ΔH/RT)_per_s": 20.7}}, "400 °C": {"log10_of_the_rate_per_s": {"ωB97M-V": -24.3, "PBE0-D3(BJ)": -20.9, "r²SCAN-D4": -20.0, "ωB97M(2)": -24.3, "CCSD(T)": -25.0}, "spread_across_methods_in_powers_of_ten": 5.0, "in_ωB97M-V": {"set_by": "the products' parting", "ΔH_kJ_per_mol": 579, "log10_of_the_prefactor_of_exp(−ΔH/RT)_per_s": 20.6}}}, "species": [{"species": "AlMe2(dmae)", "name": "(2-dimethylaminoethoxo)dimethylaluminium", "formula": "C6H16AlNO", "spin": "singlet", "starts_relaxed": {"by the learned potential": 24, "by DFT, until clearly higher": 1}, "in_PBE0-D3(BJ)": {"bonds_to_the_centre": [{"ligand": "Me", "count": 2, "distances_Å": {"Al–C": 1.97}, "bond_order": 0.77, "relaxed_force_constant_N_per_m": 215, "ligand's_intrinsic_charge_e": -0.43}, {"ligand": "dmae", "count": 1, "binds": "by 2 of its 2 possible donor atoms", "distances_Å": {"Al–O": 1.76, "Al–N": 2.079}, "sum_of_those_bonds'_orders": 1.02, "ligand's_intrinsic_charge_e": -0.31}], "angles_degrees": {"C–Al–C": [118], "C–Al–N": [105, 108], "C–Al–O": [116, 117], "N–Al–O": [87]}, "centre's_charge_e": {"intrinsic": 1.17, "Bader": 2.4}, "dipole_moment_D": 4.98, "highest_filled_level_eV": -6.56, "orbital_gap_eV": 6.13, "zero_point_energy_kJ_per_mol": 570.8, "entropy_at_298_K_J_per_mol_K": 453, "strongest_harmonic_infrared_bands_[cm⁻¹,km/mol]": [[690, 224], [754, 164], [1166, 141], [2962, 86], [3032, 102]], "atoms_Å": "Al 0.000 0.000 0.000; C 0.217 -1.818 0.729; H 1.223 -1.937 1.147; H -0.481 -2.032 1.545; H 0.103 -2.608 -0.019; C -0.109 1.488 1.282; H -0.218 2.467 0.808; H 0.797 1.533 1.894; H -0.942 1.366 1.983; O 0.801 0.325 -1.533; C 0.034 0.205 -2.677; C -1.265 -0.536 -2.360; N -1.785 -0.049 -1.065; C -2.803 -0.950 -0.528; C -2.329 1.305 -1.196; H 0.561 -0.355 -3.461; H -0.194 1.193 -3.109; H -2.021 -0.424 -3.146; H -1.051 -1.599 -2.232; H -2.381 -1.947 -0.411; H -3.125 -0.592 0.449; H -3.673 -0.999 -1.192; H -2.668 1.654 -0.222; H -3.170 1.315 -1.898; H -1.556 1.983 -1.552"}}, {"species": "AlMe2", "name": "dimethylaluminium", "formula": "C2H6Al", "spin": "doublet", "⟨S²⟩_in_ωB97M-V": 0.751, "starts_relaxed": {"by the learned potential": 16, "by DFT, until clearly higher": 1}, "in_PBE0-D3(BJ)": {"bonds_to_the_centre": [{"ligand": "Me", "count": 2, "distances_Å": {"Al–C": 1.969}, "bond_order": 0.87, "relaxed_force_constant_N_per_m": 207, "ligand's_intrinsic_charge_e": -0.38}], "angles_degrees": {"C–Al–C": [118]}, "centre's_charge_e": {"intrinsic": 0.76, "Bader": 1.49}, "centre's_intrinsic_spin_population": 0.82, "dipole_moment_D": 0.43, "highest_filled_level_eV": -4.98, "orbital_gap_eV": 3.22, "zero_point_energy_kJ_per_mol": 182.5, "entropy_at_298_K_J_per_mol_K": 312, "strongest_harmonic_infrared_bands_[cm⁻¹,km/mol]": [[672, 60], [738, 74], [1185, 15], [3021, 20], [3096, 20]], "atoms_Å": "Al 0.000 0.000 0.000; C 1.318 0.238 1.444; H 0.907 0.658 2.362; H 1.767 -0.732 1.685; H 2.128 0.891 1.100; C 0.656 -0.666 -1.733; H 1.182 -1.616 -1.586; H -0.125 -0.820 -2.479; H 1.383 0.043 -2.143"}}, {"species": "dmae", "name": "2-dimethylaminoethoxyl radical", "formula": "C4H10NO", "smiles": "CN(C)CC[O]", "spin": "doublet", "⟨S²⟩_in_ωB97M-V": 0.758}], "run_times": ["search over shapes, conformers and spins, with the learned potential OrbMol-v2, 3 runs (9 to 25 atoms): 30 to 62 s each on 4 vCPUs (AMD EPYC, Intel Xeon).", "PBE0-D3(BJ) relaxations and vibrations, in our DFT code (25 atoms): 196 s on 8 vCPUs (AMD EPYC).", "single points in four functionals, with PBE0's charges and bond orders, in our DFT code (25 atoms): 164 s on 8 vCPUs (AMD EPYC).", "PBE0-D3(BJ) relaxations and vibrations, in our DFT code, 2 runs (9 to 16 atoms): 30 to 90 s each on 4 vCPUs (AMD EPYC).", "single points in four functionals, with PBE0's charges and bond orders, in our DFT code, 2 runs (9 to 16 atoms): 47 to 119 s each on 4 vCPUs (AMD EPYC).", "CCSD(T) in a triple-zeta basis, and MP2 in a quadruple-zeta one, in our DFT code (25 atoms): 564 s on 32 vCPUs (AMD EPYC).", "CCSD(T) in a triple-zeta basis, and MP2 in a quadruple-zeta one, in our DFT code (9 atoms): 18 s on 8 vCPUs (AMD EPYC).", "CCSD(T) in a triple-zeta basis, and MP2 in a quadruple-zeta one, in our DFT code (16 atoms): 837 s on 16 vCPUs (AMD EPYC).", "PBE0-D3(BJ) single points of the two unrelaxed fragments, in our DFT code (16 atoms): 17 s on 8 vCPUs (AMD EPYC)."]}